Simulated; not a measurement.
{"formula": "GaAlSb2", "space_group": "I-42d", "property": "point defect", "of": {"defect": "C on Sb's site"}, "method": {"name": "HSE06 supercell at one k-point, with the atoms held where r²SCAN+rVV10 left them after a search in PBEsol, and corrected for its size", "program": "VASP 6.6.1, with our DFT code for the band gap and the permittivities, and pydefect 0.10.1 for the correction", "known_error": "Only two deep acceptors' levels were checked, which were 0.06 and 0.13 eV deeper than measured."}, "notes": ["Charges from +1 to −1 were calculated, in a supercell of 48 atoms whose images lie 11.5 Å apart. There, at one mean-value k-point, away from Γ, VASP relaxed six defect structures with PBEsol, and then, with r²SCAN+rVV10, the best at each charge that the defect held. A relaxation stops, often at its first step in the second functional, once it is predicted to gain under 4 meV more in the first or 8 meV in the second, and that gain is counted. One that runs out of steps may have up to 50 meV left. The size correction (after Kumagai and Oba) uses a static permittivity of 13.4 to 13.5 by axis.", "Only the nearest neighbours are listed, so longer bonds may be left out.", "A shallow level's depth isn't the hybrid's own, since the model takes its mass and permittivity from the study in r²SCAN.", "The remaining notes are on the crystal's structure and ground state.", "Without spin–orbit coupling, a narrow gap in r²SCAN+rVV10 of a compound of Sb, Te, Hg or Tl can be too wide as well as too narrow.", "With spin–orbit coupling a gap in r²SCAN+rVV10 is usually too narrow, so it needn't be nearer the real one than the gap without."], "caution": "Some of these results are doubtful; see the notes after them.", "structure": {"cell": {"a": 6.141, "c": 12.228}, "sites": [["Ga", "4a", 0, 0, 0], ["Al", "4b", 0, 0, 0.5], ["Sb", "8d", 0.2476, 0.25, 0.125]], "relaxed_in": "r²SCAN+rVV10", "starting_structure": "a calculated one from the Alexandria database"}, "values": {"host_band_gap_eV": 1.42, "stable_charges": [0, -1], "transition_levels": [{"charges": "0/-1", "above_valence_band_eV": 0.02, "below_conduction_band_eV": 1.39, "kind": "shallow acceptor"}]}, "ground_state": {"method": "r²SCAN+rVV10", "program": "our DFT code", "energy_above_hull_meV_per_atom": 3, "magnetic_order": "none"}, "notes_on_the_results": {"notes": ["VASP then ran HSE06 on two of the defect's structures and on the perfect cell, with the atoms held. Those are the states that were stable in r²SCAN or might become so, and the hybrid hasn't tested any other charge. The valence-band top is the perfect cell's highest level, moved by r²SCAN's step from its k-point to the true top, and the gap of 1.4 eV is HSE06's by our DFT code. These values leave out spin–orbit coupling, which narrows the ground state's gap by 0.21 eV.", "As the Fermi level rises through the gap, the defect's charge goes from 0 to −1. (0/−1) is shallow: no deeper state of its hole was found, and a hydrogen-like model with a calculated band mass of 0.32 free-electron masses binds it by roughly 0.024 eV. No positive state was found to be stable in the gap.", "Counting from the valence-band top, the study from r²SCAN+rVV10's energies, in the same gap, has (0/−1) shallow, about 0.024 eV from the valence-band top by a hydrogen-like model.", "At a charge of −1, it has 2 Al at 2.03 Å and 2 Ga at 2.09 Å, where Sb had 2 Ga at 2.65 Å and 2 Al at 2.66 Å.", "In HSE06 some of the charge is in a band at a charge of 0, so that state is left out.", "These further numbers aren't settled. A state at a charge of 0 isn't counted, since some of the charge is in a band. If it is counted, then by HSE06's own states, at 0 and −1, (0/−1) lies 0.08 eV above the valence-band top. The energy of so spread a hole depends on the cell. At its one k-point, the perfect crystal's highest filled level lies 0.20 eV below the valence-band top, and the hole gains up to 0.09 eV by exchange with itself."]}, "run_times": {"this_property": ["Our DFT code, r²SCAN single point, 2 runs (8 atoms): 7 s (36 k-points) and 7 s (200 k-points) on 4 vCPUs (AMD EPYC).", "Our DFT code, r²SCAN single point with band energies, 3 runs (8 atoms): from 7 s (75 k-points, bands at 4 k-points) to 10 s (36 k-points, bands at 49 k-points) on 4 vCPUs (AMD EPYC), summing to 25 s.", "Our DFT code, HSE06 single point with band energies (8 atoms, 75 k-points, bands at 5 k-points): 89 s on 16 vCPUs (AMD EPYC).", "Our DFT code, r²SCAN DFPT Γ-point phonons, permittivity and Born charges with their ground state (8 atoms, 5×5×5 k-mesh, 9×9×9 k-mesh for the density and further k-points of its own for the field's response): 80 s on 16 vCPUs (AMD EPYC).", "pydefect, finite-size charge corrections, 6 runs: 2 to 4 s each on 4 vCPUs, summing to 15 s.", "Its runs, timed or not, include those on the perfect crystal, and the semilocal search for the defect's structures."]}}